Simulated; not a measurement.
{"formula": "LaMgPt2Ga", "space_group": "I-4m2", "property": "plasma frequency and Fermi velocity", "method": {"name": "r²SCAN", "program": "The DFT code and BoltzTraP2 26.3.1", "known_error": "In our tests on 28 metals, its plasma frequencies missed the measured ones by 13% in the median and were mostly too high, most of all in the magnets Fe and FeSn, at 1.7 and 2.6 times the measured."}, "notes": ["BoltzTraP2 interpolated the bands from 187 irreducible k-points. The sums over the Fermi surface are at 300 K, without spin–orbit coupling. The plasma frequency is Drude's, unscreened. All electrons are taken to have one mean free path λ, which isn't calculated. Correlations that make electrons heavier are left out."], "values": {"plasma_frequency_eV": 4.75, "rms_fermi_velocity_1e5_m_per_s": 5.74, "resistivity_times_mean_free_path_1e-16_ohm_m2": 13.0, "lowest_plasma_frequency_eV": 4.22, "highest_plasma_frequency_eV": 5.0, "resistivity_times_mean_free_path_along_best_axis_1e-16_ohm_m2": 11.2, "resistivity_times_mean_free_path_along_worst_axis_1e-16_ohm_m2": 19.2}, "structure": {"cell": {"a": 4.114, "c": 12}, "sites": [["La", "2a", 0, 0, 0], ["Mg", "2c", 0, 0.5, 0.25], ["Pt", "4e", 0, 0, 0.386], ["Ga", "2d", 0, 0.5, 0.75]], "relaxed_in": "r²SCAN", "starting_structure": "a calculated one from the Alexandria database"}, "ground_state": {"method": "r²SCAN", "program": "dft", "energy_above_hull_meV_per_atom": 19, "magnetic_order": "none"}, "notes_on_the_results": {"notes": ["The plasma frequency is 5.00 eV in the ab plane and 4.22 along c, with a root mean square of 4.75. On their own k-mesh, these sums have 0.53 states per eV and atom at the Fermi level.", "The resistivity times λ is 11.2 × 10⁻¹⁶ Ω m² in the ab plane and 19.2 along c, with a harmonic mean of 13.0."]}, "run_times": {"this_property": ["r²SCAN single point with band energies, 3 runs (5 atoms, 512 k-points): from 13 s (bands at 87 k-points) to 28 s (bands at 320 k-points) on 4 vCPUs (AMD EPYC), summing to 65 s.", "BoltzTraP2, band interpolation and Boltzmann transport, 2 runs (5 atoms, 5 bands): 7 s (87 irreducible k-points) and 10 s (187 irreducible k-points) on 4 vCPUs (AMD EPYC).", "Together these used 5.5 vCPU-minutes."]}}